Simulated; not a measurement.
{"formula": "Ca3CuAl3", "space_group": "C2/m", "property": "electric field gradients and quadrupole couplings", "method": {"name": "r²SCAN", "program": "dft", "known_error": "In our tests on 74 crystals, 83 quadrupole couplings of various elements lay typically 10% from the measured ones, and within 25% four times in five, though small ones can be far off."}, "notes": ["The gradients are for atoms at rest. Vzz is the tensor's principal value of largest size. A coupling is the size of eQVzz/h, for the isotope's tabulated quadrupole moment Q (Stone, IAEA, INDC(NDS)-0833, 2021). A site's number counts its element's sites in the structure's order."], "caution": "Some of these results are doubtful; see the notes after them.", "structure": {"cell": {"a": 11.524, "b": 4.061, "c": 15.473, "beta": 107.53}, "sites": [["Ca", "4i", 0.0077, 0, 0.3874], ["Ca", "4i", 0.1195, 0, 0.9213], ["Ca", "4i", 0.2447, 0, 0.2373], ["Cu", "4i", 0.2894, 0, 0.6216], ["Al", "4i", 0.3065, 0, 0.4627], ["Al", "4i", 0.4044, 0, 0.9218], ["Al", "4i", 0.4666, 0, 0.7662]], "relaxed_in": "r²SCAN", "starting_structure": "a calculated one from the Alexandria database"}, "values": {"sites": {"Ca1": {"Vzz_1e21_V_per_m2": 1.61, "asymmetry": 0.45, "isotope": "43Ca", "quadrupole_coupling_size_MHz": 1.59, "highest_NQR_line_MHz": 0.333}, "Ca2": {"Vzz_1e21_V_per_m2": -1.09, "asymmetry": 0.4, "isotope": "43Ca", "quadrupole_coupling_size_MHz": 1.07, "highest_NQR_line_MHz": 0.226}, "Ca3": {"Vzz_1e21_V_per_m2": -0.55, "asymmetry": 0.45, "isotope": "43Ca", "quadrupole_coupling_size_MHz": 0.545, "highest_NQR_line_MHz": 0.114}, "Cu": {"Vzz_1e21_V_per_m2": -1.94, "asymmetry": 0.11, "Vzz_axis": "at 57° to its shortest bond (to Al)", "isotope": "63Cu", "quadrupole_coupling_size_MHz": 10.3, "highest_NQR_line_MHz": 5.17}, "Al1": {"Vzz_1e21_V_per_m2": 1.92, "asymmetry": 0.68, "isotope": "27Al", "quadrupole_coupling_size_MHz": 6.82, "highest_NQR_line_MHz": 1.9}, "Al2": {"Vzz_1e21_V_per_m2": 2.69, "asymmetry": 0.25, "isotope": "27Al", "quadrupole_coupling_size_MHz": 9.55, "highest_NQR_line_MHz": 2.83}, "Al3": {"Vzz_1e21_V_per_m2": 2.83, "asymmetry": 0.16, "isotope": "27Al", "quadrupole_coupling_size_MHz": 10.0, "highest_NQR_line_MHz": 3.0}}}, "ground_state": {"method": "r²SCAN", "program": "dft", "energy_above_hull_meV_per_atom": 52, "magnetic_order": "none"}, "notes_on_the_results": {"notes": ["At Cu, a coarser mesh of k-points changes the gradient by 22%.", "By Löwdin's projections, Cu's d orbitals hold 9.72 electrons, and dxy + dx²−y² − (dxz + dyz)/2 − dz² is +0.02, with z along the axis of Vzz. These counts move charge from anions to cations, so they compare only between sites with like neighbours, and to about 0.03 electron. A positive imbalance makes Vzz more positive, but uneven p orbitals, which aren't counted, often outweigh it.", "At Ca1, Ca2, Ca3, Al1, Al2 and Al3, a coarser mesh of k-points may change the gradient by up to a quarter, or by 0.04 × 10²¹ V/m² where it is small."]}, "run_times": {"this_property": ["r²SCAN single point with electric field gradients, 2 runs (14 atoms): 12 s (288 k-points) and 22 s (576 k-points) on 16 vCPUs (AMD EPYC).", "r²SCAN single point (14 atoms, 288 k-points): 20 s on 16 vCPUs (AMD EPYC).", "Together these used 14 vCPU-minutes."]}}